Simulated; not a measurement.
{"formula": "KNa2AsS4", "space_group": "I-42m", "property": "effective masses", "method": {"name": "r²SCAN+rVV10 without spin–orbit coupling or phonons, as the bare bands' conductivity masses, averaged over each edge's carriers at 300 K", "program": "The DFT code and BoltzTraP2 26.3.1", "known_error": "In our tests against HSE06 with spin–orbit coupling, r²SCAN's mean masses were 8% off for the electrons of 12 semiconductors and 13% off for the holes of nine, which were mostly too light."}, "notes": ["A carrier's mass is the harmonic mean over directions.", "The distance to the next band is the least at one k-point, among the states within 0.1 eV of the edge.", "Spin–orbit coupling splits a degenerate valence top, and can make the holes' density-of-states mass lighter.", "Coordinates of k are in the reciprocal axes of the conventional cell.", "The remaining notes are on the crystal's structure and ground state.", "The gap in r²SCAN+rVV10 is typically 20 to 30% too narrow, by our tests."], "values": {"electron_mass_mₑ": 0.76, "electron_masses_by_direction_mₑ": {"in the ab plane": 0.82, "along c": 0.65}, "electron_density_of_states_mass_mₑ": 0.74, "effective_density_of_conduction_states_at_300_K_per_cm3": 1.6e+19, "conduction_bottom_at": "zone-boundary point k = (0, 0, 1)", "distance_to_the_next_conduction_band_eV": 2.31, "hole_mass_mₑ": 2.1, "hole_masses_by_direction_mₑ": {"in the ab plane": 2.3, "along c": 1.7}, "hole_density_of_states_mass_mₑ": 3.7, "effective_density_of_valence_states_at_300_K_per_cm3": 1.8e+20, "valence_top_at": "zone-boundary point k = (0, 0, 1)", "distance_to_the_next_valence_band_eV": 0.0}, "structure": {"cell": {"a": 7.106, "c": 8.031}, "sites": [["K", "2a", 0, 0, 0], ["Na", "4d", 0, 0.5, 0.25], ["As", "2b", 0, 0, 0.5], ["S", "8i", 0.1798, 0.1798, 0.3496]], "relaxed_in": "r²SCAN+rVV10", "starting_structure": "a calculated one from the Alexandria database"}, "ground_state": {"method": "r²SCAN+rVV10", "program": "dft", "energy_above_hull_meV_per_atom": 9, "magnetic_order": "none"}, "notes_on_the_results": {"notes": ["Two bands meet at the valence top, to within 5 meV."]}, "run_times": {"this_property": ["r²SCAN+rVV10 single point with band energies (8 atoms, 75 k-points, bands at 36 k-points): 10 s on 4 vCPUs (Intel Xeon).", "r²SCAN+rVV10 single point with band energies, 4 runs (8 atoms, 75 k-points): from 7 s to 14 s (both of those: bands at 320 k-points) on 16 vCPUs (AMD EPYC), summing to 38 s.", "BoltzTraP2, band interpolation and Boltzmann transport (8 atoms, 4 bands, 239 irreducible k-points): 4 s on 4 vCPUs (Intel Xeon).", "Together these used 11 vCPU-minutes."]}}